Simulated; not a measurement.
{"series": "adsorption of a growth species, as the reaction changes (crystal: GaAs; face: (001)-β2(2×4); cover: none)", "what_changes": "the reaction", "about": "These values are gathered from the members' own records, and the series may have further members that aren't given here. A pair of members is compared in the methods that have both. The methods disagree on it if two put it in opposite orders, each by more than any stated margin, and it's otherwise too close to tell if one is within that margin. Signs are counted likewise. A percentage is null where the mean size is within the margin. Agreement between methods doesn't show that they're right.", "quantities": [{"quantity": "the adsorption energy, in eV", "methods_and_checks": ["Plane-wave PAW DFT on slabs in the DFT code, with no zero-point terms. A learned potential proposed the structures, r²SCAN+rVV10 converged them, and any other method is a single point on those. This sort of step hasn't been checked against measurements. Where 17 of our saddles' energies from the gas were set against experiments, mostly for small molecules on silicon and metals, r²SCAN+rVV10 was off by 0.38 eV on average (70% of their mean size), and too low in 16. On the same structures the error was 0.30 eV (55%) in rev-vdW-DF2, 0.28 eV (51%) in RPBE. RPBE has no dispersion term, so can put a state that dispersion binds, as it does a large adsorbed molecule, far too high. The methods' agreement is therefore also counted without it."], "members": [{"member": "As₂(g) → As₂*", "note": "Its own record lists a doubt. It opens a bond of the surface's as it binds.", "r²SCAN+rVV10": -2.15, "HSE06-D3(BJ)": -2.48, "rev-vdW-DF2": -1.83, "RPBE": -1.13, "ωB97M-V": -1.94}, {"member": "As₄(g) → As₄*", "r²SCAN+rVV10": -0.9, "HSE06-D3(BJ)": -1.42, "rev-vdW-DF2": -0.85, "RPBE": 0.1, "ωB97M-V": -0.85}, {"member": "GaCH₃(g) → GaCH₃*", "note": "Its own record lists a doubt.", "r²SCAN+rVV10": -2.76, "HSE06-D3(BJ)": -2.83, "rev-vdW-DF2": -2.18, "RPBE": -1.49, "ωB97M-V": -2.65}, {"member": "GaCl(g) → GaCl*", "note": "Its own record lists a doubt. It opens a bond of the surface's as it binds.", "r²SCAN+rVV10": -2.45, "HSE06-D3(BJ)": -2.57, "rev-vdW-DF2": -1.81, "RPBE": -1.09, "ωB97M-V": -2.35}, {"member": "InCH₃(g) → InCH₃*", "note": "Its own record lists a doubt. It opens a bond of the surface's as it binds.", "r²SCAN+rVV10": -2.4, "HSE06-D3(BJ)": -2.54, "rev-vdW-DF2": -1.87, "RPBE": -1.11, "ωB97M-V": -2.43}, {"member": "InCl(g) → InCl*", "note": "Its own record lists a doubt. It opens a bond of the surface's as it binds.", "r²SCAN+rVV10": -2.25, "HSE06-D3(BJ)": -2.43, "rev-vdW-DF2": -1.65, "RPBE": -0.82, "ωB97M-V": -2.28}, {"member": "P₂(g) → P₂*", "note": "Its own record lists a doubt. It opens a bond of the surface's as it binds.", "r²SCAN+rVV10": -1.65, "HSE06-D3(BJ)": -1.95, "rev-vdW-DF2": -1.39, "RPBE": -0.73, "ωB97M-V": -1.29}, {"member": "Sb₂(g) → Sb₂*", "note": "Its own record lists a doubt. It opens a bond of the surface's as it binds.", "r²SCAN+rVV10": -2.9, "HSE06-D3(BJ)": -3.33, "rev-vdW-DF2": -2.47, "RPBE": -1.71, "ωB97M-V": -2.95}], "agreement": {"margin": 0.03, "all methods but RPBE": {"on_each_member's_sign": {"agree": 8, "disagree": 0}, "on_each_pair's_order": {"agree": 25, "disagree": 2, "too_close_to_tell": 1}}, "all methods": {"on_each_member's_sign": {"agree": 7, "disagree": 1}, "on_each_pair's_order": {"agree": 24, "disagree": 3, "too_close_to_tell": 1}}, "HSE06-D3(BJ) against r²SCAN+rVV10": {"on_each_member's_sign": {"agree": 8, "disagree": 0}, "on_each_pair's_order": {"agree": 26, "disagree": 1, "too_close_to_tell": 1}, "mean_difference": -0.261, "mean_absolute_difference_as_percent_of_the_mean_size": 12.0, "mean_absolute_difference_in_changes_between_members_as_percent_of_their_mean_size": 26.2}, "rev-vdW-DF2 against r²SCAN+rVV10": {"on_each_member's_sign": {"agree": 8, "disagree": 0}, "on_each_pair's_order": {"agree": 25, "disagree": 2, "too_close_to_tell": 1}, "mean_difference": 0.426, "mean_absolute_difference_as_percent_of_the_mean_size": 19.5, "mean_absolute_difference_in_changes_between_members_as_percent_of_their_mean_size": 32.6}, "ωB97M-V against r²SCAN+rVV10": {"on_each_member's_sign": {"agree": 8, "disagree": 0}, "on_each_pair's_order": {"agree": 27, "disagree": 1}, "mean_difference": 0.09, "mean_absolute_difference_as_percent_of_the_mean_size": 5.4, "mean_absolute_difference_in_changes_between_members_as_percent_of_their_mean_size": 22.0}, "RPBE against r²SCAN+rVV10": {"on_each_member's_sign": {"agree": 7, "disagree": 1}, "on_each_pair's_order": {"agree": 24, "disagree": 2, "too_close_to_tell": 2}, "mean_difference": 1.19, "mean_absolute_difference_as_percent_of_the_mean_size": 54.3, "mean_absolute_difference_in_changes_between_members_as_percent_of_their_mean_size": 30.4}}}]}